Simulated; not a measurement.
{"formula": "TmOs2", "space_group": "P6_3/mmc", "property": "relaxed structure and formation energy", "method": {"name": "r²SCAN", "program": "our DFT code", "known_error": "On compounds of trivalent lanthanides with 4f in the core in our tests, it missed measured volumes by 1.5% and five formation enthalpies by 0.1 eV per atom on average. Its competing phases and elements may have used one too. Put on one zero, their energies agreed within 0.13 meV per atom in nine of ten, but about one magnetic run in fifty ended in another state."}, "notes": ["A learned potential took the relaxation's first steps, and DFT finished it. No distortion of lower symmetry was looked for, except any that an order of spins or orbitals brings, so the crystal may be unstable against one.", "The values with spin–orbit coupling rest on a further run, with no atom moved. All the others leave it out. In our tests on six compounds, our DFT code and VASP differed by 0.01 eV per atom on average in the coupling's effect on the formation energy. The coupling's change in the states at the Fermi level is from a coarse mesh of k-points, which in our tests left it up to 0.06 per eV per atom off.", "The hull is built from a list of measured and predicted phases of these elements, in the same method. Most of those were relaxed by a learned potential and then loosely by DFT, which in a few left the potential's cell as it was.", "The states at the Fermi level are averaged over about 0.1 eV.", "A label such as Os1 counts that element's sites, in the structure's order.", "The formation energy is relative to hcp Tm (taken without spin, though weak 5d moments would lower it by about 25 meV per atom) and hcp Os.", "Tm is calculated as trivalent, with its 4f electrons held in the core, so their moment and levels are left out. Its PAW file is pslibrary's, regenerated with an added f projector that was set by agreement with VASP.", "Holding 4f in the core leaves false steps in formation energy from one lanthanide to the next. The energy above the hull mostly cancels these steps. A frozen 4f shell overstates the lanthanides' contraction. In our r²SCAN tests against measured cells, insulators' volumes were typically 2% too large with Pr or Nd and 1 to 2% too small with Dy to Tm, against 0.5% too large with Y, La or Lu.", "Its values with spin–orbit coupling are our DFT code's without it, plus the changes that VASP finds in r²SCAN, since our DFT code can't add it with our PAW files that hold 4f electrons in the core."], "values": {"formation_energy_eV_per_atom": -0.429, "energy_above_hull_meV_per_atom": 0, "band_gap_eV": 0.0, "states_at_fermi_level_per_eV_per_atom": 0.99, "unenhanced_sommerfeld_coefficient_mJ_per_K2_per_mol_of_atoms": 2.34, "density_g_per_cm3": 17.45, "volume_Å3_per_atom": 17.43, "magnetic_order_without_4f_moments": "none", "formation_energy_with_spin_orbit_eV_per_atom": -0.474, "band_gap_with_spin_orbit_eV": 0.0, "states_at_fermi_level_with_spin_orbit_per_eV_per_atom": 0.96, "dimensions_of_bonding": 3, "is_polar": false, "nearest_neighbours_Å": {"Os–Os": 2.54, "Tm–Os": 3.08}, "neighbours": {"Tm": "12 Os (6 at 3.08, 3 at 3.09 and 3 at 3.13 Å) and 4 Tm (1 at 3.22 and 3 at 3.25 Å)", "Os1": "6 Os at 2.69 Å and 6 Tm at 3.09 Å [icosahedron]", "Os2": "6 Os (2 at 2.54, 2 at 2.69 and 2 at 2.72 Å) and 6 Tm (4 at 3.08 and 2 at 3.13 Å) [icosahedron]"}, "lowest_mixture_of_other_formulas": [{"formula": "Os", "share_of_atoms": 0.533}, {"formula": "Tm5Os2", "space_group": "C2/c", "share_of_atoms": 0.467, "formation_energy_eV_per_atom": -0.376, "structure_is_by_analogy": true}], "energy_above_that_mixture_meV_per_atom": -254}, "structure": {"cell": {"a": 5.255, "c": 8.746}, "sites": [["Tm", "4f", "1/3", "2/3", 0.0659], ["Os", "2a", 0, 0, 0], ["Os", "6h", 0.8276, 0.6552, 0.25]], "relaxed_in": "r²SCAN", "before_relaxation": {"source": "a calculated one from the Materials Project", "space_group": "P6_3/mmc", "cell": {"a": 5.248, "c": 8.811}, "sites": [["Tm", "4f", "1/3", "2/3", 0.0658], ["Os", "2a", 0, 0, 0], ["Os", "6h", 0.8281, 0.6562, 0.25]]}}, "notes_on_the_results": {"notes": ["Learned potentials relaxed some other structures of this formula and put them higher, and DFT didn't calculate them. The nearest is in space group Fd-3m, and is estimated to lie about 65 meV per atom higher.", "The relaxed crystal is itself among the listed phases, one from the Materials Project, and the Materials Project or the COD lists a sample in its space group.", "No lower state came from starting with parallel or opposed spins. The first, coarse run had moments, which died in the relaxation."]}, "run_times": {"relaxation_and_ground_state": ["The learned potential PET-OMat, first guess at the structure, which DFT may not use (12 atoms): 7 s on 4 vCPUs (AMD EPYC).", "Our DFT code, r²SCAN single point, 15 runs (12 atoms): from 10 s (196 k-points, light settings) to 36 s (196 k-points, spin-polarised, light settings) on 4 vCPUs (AMD EPYC), summing to 5.2 min.", "Our DFT code, r²SCAN single point, 4 runs (spin-polarised, light settings): from 22 s (12 atoms, 196 k-points) to 27 s (24 atoms, 96 k-points) on 16 vCPUs (AMD EPYC), summing to 96 s.", "Our DFT code, r²SCAN relaxation, 3 runs (12 atoms, 6 steps): from 15 s (245 k-points, spin-polarised) to 18 s (600 k-points) on 16 vCPUs (AMD EPYC), summing to 51 s.", "Our DFT code, r²SCAN single point with band energies (12 atoms, 320 k-points, bands at 125 k-points): 13 s on 16 vCPUs (AMD EPYC)."]}}